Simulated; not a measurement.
{"material": "amorphous SiO₂/largely crystalline HfO₂ with an oxide layer of 50% La and 50% Na, at 10.9×10¹⁴ cations/cm²", "family": "thinner and thicker dipole layers between amorphous silica and largely crystalline hafnia", "design": {"dopant": "Na", "codopant": "La", "share": 50, "cations": 12}, "added_cations_1e14_per_cm2": {"La": 5.44, "Na": 5.44}, "method": "Learned potentials made this structure. NEP89 quenched the two films, and PET-MAD relaxed them, and then, with every mass set to 25 u, melted the middle of the stack at 5000 K, held it at 3200 K for 4.5 ps, cooled it to 1400 K in 9 ps and then to 100 K, and relaxed it. r²SCAN at 500 eV (PAW, Γ point, dipole correction) then relaxed it for up to 12 steps, towards 0.12 eV/Å. Atoms tagged 0 stayed where the potentials put them, and those tagged 2 moved as one body. The undoped stacks' and crystalline oxides' values were calculated beforehand in the DFT code, with the same PAW files. A threshold shift is the vacuum step of a blank, which is the same stack with a layer of HfO₂, less this stack's. The blank's layer has as many cations as this one. What HSE06 adds to the blank is taken from a blank with eight. No cell was tested for whether bonds still join the silica to the hafnia.", "check_against_measurements": "At this dose the method failed its check. With La, Al and Y, mean shifts from the blank were 0.37 V off, where predicting no shift gives 0.29, though the three came out in the measured order. From the stack with no layer, which wasn't the check's zero, they were 0.20 V off. The measured values were interpolated or scaled from other doses, and the other elements and quantities are unchecked at this one. Measured with La alone, in other stacks: −55 mV for each 10¹⁴/cm² (Suarez-Segovia et al., IEEE Electron Device Letters), and −0.35 V from a cap of unknown dose (Sato et al., VLSI Symposium 2008). No measured shift was compared for Na.", "limits": "There is no silicon channel, gate metal or fixed charge, and the layer was put at the interface by hand. The potentials have no explicit long-range electrostatics. PET-MAD's energies favour large dipoles more than r²SCAN's do, so it probably exaggerates differences between layers. The slab's free faces can set its gap. The melt's height is fixed by an assumed volume for each oxide, which the added thickness mostly repeats.", "note": "This is one small glass. Its step scatters from glass to glass by 0.6 to 1.2 V, depending on the layer, so only the mean of many is a prediction. A state's shares are as the DFT code divides it among the atoms, and another division would give other shares.", "zero_of_the_shifts": "The blank only adds HfO₂ to HfO₂, which should shift nothing, yet its vacuum step lies 0.41 ± 0.05 V from that of the stack with no layer, for an unknown cause. So the zero of these shifts is unsure by about that much, and those from the blank were mostly more negative than the measured ones.", "threshold_shift_of_all_cells_V": {"mean": -1.613, "standard_error": 0.081, "cells": 126, "mean_from_the_stack_with_no_layer": -1.198}, "r2SCAN": {"vacuum_step_hafnia_less_silica_eV": -1.219, "slab_gap_eV": 3.964, "highest_filled_state_shares": {"O": 0.94, "Si": 0.02, "Hf": 0.0, "Na": 0.01, "La": 0.03}, "lowest_empty_state_shares": {"O": 0.39, "Si": 0.0, "Hf": 0.61, "Na": 0.0, "La": 0.0}, "threshold_shift_V": -0.636, "largest_force_left_eV_per_angstrom": 0.089, "dopants": {"La": {"effective_coordination_number": 4.73, "oxygen_bond_angstrom": 2.365, "share_of_its_oxygens_on_Si": 0.48, "share_of_its_oxygens_on_Hf": 0.56}, "Na": {"effective_coordination_number": 4.49, "oxygen_bond_angstrom": 2.376, "share_of_its_oxygens_on_Si": 0.74, "share_of_its_oxygens_on_Hf": 0.22}}, "Si_O_Si_bridges": 41, "oxygens_on_one_Si": 14, "O_O_bonds": 0}, "structure_from_the_learned_potentials": {"cell_angstrom": [10.5, 10.5, 30.0], "elements": "O O Si O O Si O Si Si O O O Si O O O O O O O O O O Si O O O O O Si Si O Si Si O O O O Si O O O O Si Si O Si Si Si O O Si Si O Si O O O Si O O O Si O Si O O Si O O O Si O O Hf O O O Hf O Hf O O O O O O Hf O O Hf O O O O O Hf O Hf O Hf O Hf O Hf Hf O Hf Hf Hf O Hf O O Hf O O Hf O Hf O Hf O O O O O O O O Hf Hf O Hf O O O O Hf O Hf O O O O Na La Na La O Na O La La O Na O Na O La O O O La O O O Na", "tags": "101110010000011110111100011001100101111000100010100000101101001000011010121221211211122112111121122211222212222121212122112212211112111222211212111111111111111111111111", "positions_angstrom": [[6.987, 6.418, 10.938], [4.267, 9.809, 8.819], [3.595, 2.644, 16.472], [9.368, 2.087, 14.536], [10.27, 0.683, 17.316], [1.011, 0.326, 6.772], [6.202, 9.382, 6.898], [6.07, 9.053, 12.621], [4.406, 6.244, 7.24], [1.91, 1.123, 5.67], [3.037, 5.492, 7.631], [6.726, 3.792, 5.211], [10.164, 8.204, 6.659], [1.037, 6.33, 10.074], [6.473, 9.433, 14.092], [0.701, 5.472, 14.477], [7.628, 2.78, 11.674], [7.624, 4.59, 7.629], [2.076, 9.296, 10.397], [4.988, 10.086, 11.921], [2.413, 2.822, 15.373], [3.481, 1.05, 10.252], [8.337, 10.475, 7.889], [10.288, 6.881, 9.2], [7.386, 8.302, 8.938], [2.023, 4.031, 9.436], [7.348, 8.88, 11.564], [5.408, 3.419, 7.492], [9.9, 5.67, 8.194], [4.925, 0.938, 11.003], [6.47, 6.259, 12.505], [10.489, 1.35, 7.477], [3.357, 1.663, 6.197], [1.344, 4.826, 10.713], [8.288, 2.269, 6.557], [0.204, 3.901, 11.306], [2.259, 5.278, 12.066], [7.525, 6.33, 13.671], [7.707, 7.773, 10.428], [9.252, 4.658, 5.707], [2.946, 2.609, 7.478], [0.332, 9.541, 6.046], [5.352, 7.514, 12.599], [2.288, 4.052, 7.806], [7.985, 3.82, 6.239], [8.599, 2.178, 9.193], [7.895, 1.557, 10.552], [4.647, 9.438, 7.278], [2.805, 10.241, 9.405], [0.233, 6.815, 6.024], [1.908, 10.267, 7.996], [6.268, 4.406, 8.482], [8.918, 1.454, 7.795], [4.84, 5.424, 5.875], [1.869, 6.081, 13.512], [10.433, 8.205, 8.273], [5.011, 2.36, 11.873], [6.158, 3.865, 9.961], [7.622, 9.087, 7.552], [9.29, 7.41, 10.384], [4.16, 0.255, 6.425], [5.475, 5.844, 8.449], [0.967, 8.963, 13.874], [4.175, 7.852, 7.031], [10.364, 5.351, 6.662], [8.543, 8.26, 6.499], [1.026, 4.237, 6.805], [6.157, 3.473, 11.519], [5.788, 4.743, 12.458], [4.233, 2.712, 5.281], [8.973, 0.644, 11.284], [5.255, 3.833, 5.896], [0.633, 10.288, 13.003], [6.718, 0.725, 24.729], [6.997, 2.428, 20.586], [6.721, 4.225, 24.739], [1.466, 0.723, 24.73], [8.009, 4.385, 20.389], [2.762, 9.466, 24.36], [3.628, 7.884, 17.354], [6.773, 6.008, 20.688], [9.488, 2.473, 22.97], [5.655, 0.75, 20.88], [6.12, 0.674, 17.462], [5.726, 2.755, 18.961], [9.159, 7.725, 24.782], [6.766, 5.972, 22.777], [4.182, 4.189, 19.485], [5.572, 4.164, 21.151], [6.762, 9.475, 22.772], [1.532, 6.005, 20.64], [0.493, 2.622, 19.043], [2.782, 4.336, 20.939], [5.625, 7.733, 21.155], [6.767, 2.482, 22.775], [9.312, 4.253, 17.184], [9.597, 4.112, 19.17], [1.514, 5.969, 22.777], [2.764, 2.469, 24.363], [6.718, 7.726, 24.73], [7.072, 9.408, 20.545], [0.367, 7.73, 21.155], [8.014, 9.472, 24.356], [4.234, 9.468, 22.97], [0.1, 0.723, 23.256], [8.015, 2.471, 24.36], [8.293, 7.34, 17.286], [8.015, 5.972, 24.362], [2.763, 5.967, 24.365], [0.1, 7.722, 23.256], [3.908, 7.719, 24.787], [4.689, 0.712, 18.918], [3.912, 4.218, 24.789], [8.079, 7.485, 20.281], [5.348, 7.72, 23.259], [2.868, 7.671, 20.813], [4.237, 5.97, 22.976], [9.671, 0.667, 19.279], [1.466, 7.719, 24.732], [0.103, 4.222, 23.26], [0.63, 0.736, 21.001], [1.653, 9.305, 20.717], [9.159, 0.72, 24.781], [9.486, 9.473, 22.964], [5.432, 5.946, 19.171], [3.907, 0.714, 24.783], [1.517, 2.479, 22.776], [2.866, 5.937, 19.048], [0.277, 4.204, 21.108], [3.128, 9.809, 19.366], [4.227, 7.714, 19.285], [5.354, 4.222, 23.264], [5.646, 9.243, 19.105], [1.667, 2.608, 20.703], [0.555, 7.559, 17.174], [4.239, 2.472, 22.976], [1.513, 9.47, 22.773], [9.162, 4.22, 24.783], [5.348, 0.72, 23.257], [8.204, 0.7, 20.879], [9.56, 7.775, 18.677], [1.47, 4.222, 24.738], [1.498, 7.615, 12.989], [9.487, 5.972, 22.973], [10.487, 5.945, 19.222], [10.492, 9.419, 10.974], [2.289, 6.044, 16.73], [4.05, 3.886, 13.848], [1.791, 9.704, 17.124], [8.377, 2.307, 18.955], [6.894, 9.131, 17.08], [3.374, 3.865, 17.583], [7.015, 2.477, 16.85], [9.185, 6.564, 15.337], [6.387, 0.979, 10.211], [3.1, 7.594, 11.226], [3.379, 2.141, 19.85], [4.241, 8.2, 14.78], [0.42, 9.393, 19.145], [10.406, 2.023, 12.561], [2.158, 9.206, 14.948], [8.408, 9.604, 18.936], [10.06, 8.507, 14.559], [0.228, 2.622, 16.198], [3.427, 1.201, 17.256], [5.047, 2.927, 15.806], [3.194, 6.094, 14.451], [8.643, 10.146, 13.861]]}, "structure_after_r2SCAN": {"cell_angstrom": [10.5, 10.5, 30.0], "elements": "O O Si O O Si O Si Si O O O Si O O O O O O O O O O Si O O O O O Si Si O Si Si O O O O Si O O O O Si Si O Si Si Si O O Si Si O Si O O O Si O O O Si O Si O O Si O O O Si O O Hf O O O Hf O Hf O O O O O O Hf O O Hf O O O O O Hf O Hf O Hf O Hf O Hf Hf O Hf Hf Hf O Hf O O Hf O O Hf O Hf O Hf O O O O O O O O Hf Hf O Hf O O O O Hf O Hf O O O O Na La Na La O Na O La La O Na O Na O La O O O La O O O Na", "tags": "101110010000011110111100011001100101111000100010100000101101001000011010121221211211122112111121122211222212222121212122112212211112111222211212111111111111111111111111", "positions_angstrom": [[6.973, 6.398, 10.876], [4.267, 9.809, 8.819], [3.655, 2.579, 16.078], [9.261, 2.054, 14.467], [10.309, 0.617, 16.988], [1.011, 0.326, 6.772], [6.202, 9.382, 6.898], [6.052, 9.037, 12.571], [4.406, 6.244, 7.24], [1.91, 1.123, 5.67], [3.037, 5.492, 7.631], [6.726, 3.792, 5.211], [10.164, 8.204, 6.659], [1.055, 6.317, 10.026], [6.447, 9.41, 14.045], [0.769, 5.406, 14.3], [7.593, 2.751, 11.658], [7.624, 4.59, 7.629], [2.079, 9.236, 10.357], [4.988, 10.082, 11.873], [2.444, 2.736, 14.995], [3.446, 1.038, 10.232], [8.337, 10.475, 7.889], [10.288, 6.881, 9.2], [7.386, 8.302, 8.938], [2.007, 3.988, 9.414], [7.348, 8.863, 11.547], [5.408, 3.419, 7.492], [9.9, 5.67, 8.194], [4.899, 0.932, 10.967], [6.426, 6.244, 12.431], [10.489, 1.35, 7.477], [3.357, 1.663, 6.197], [1.314, 4.8, 10.654], [8.288, 2.269, 6.557], [0.135, 3.938, 11.258], [2.312, 5.193, 11.94], [7.486, 6.289, 13.587], [7.709, 7.758, 10.417], [9.252, 4.658, 5.707], [2.946, 2.609, 7.478], [0.332, 9.541, 6.046], [5.33, 7.508, 12.511], [2.288, 4.052, 7.806], [7.985, 3.82, 6.239], [8.599, 2.178, 9.193], [7.849, 1.546, 10.518], [4.647, 9.438, 7.278], [2.799, 10.219, 9.4], [0.233, 6.815, 6.024], [1.908, 10.267, 7.996], [6.268, 4.406, 8.482], [8.918, 1.454, 7.795], [4.84, 5.424, 5.875], [1.901, 6.058, 13.326], [10.433, 8.205, 8.273], [4.979, 2.349, 11.835], [6.152, 3.84, 9.941], [7.622, 9.087, 7.552], [9.294, 7.399, 10.384], [4.16, 0.255, 6.425], [5.475, 5.844, 8.449], [0.96, 8.907, 13.622], [4.175, 7.852, 7.031], [10.364, 5.351, 6.662], [8.543, 8.26, 6.499], [1.026, 4.237, 6.805], [6.131, 3.455, 11.495], [5.738, 4.74, 12.391], [4.233, 2.712, 5.281], [8.915, 0.612, 11.233], [5.255, 3.833, 5.896], [0.621, 10.265, 12.799], [6.755, 0.682, 24.35], [7.023, 2.397, 20.194], [6.758, 4.181, 24.36], [1.504, 0.679, 24.351], [8.028, 4.348, 20.028], [2.799, 9.422, 23.982], [3.654, 7.854, 17.02], [6.803, 5.972, 20.314], [9.525, 2.429, 22.591], [5.69, 0.7, 20.502], [6.196, 0.626, 17.111], [5.76, 2.702, 18.589], [9.196, 7.681, 24.403], [6.803, 5.928, 22.399], [4.227, 4.13, 19.113], [5.597, 4.123, 20.773], [6.8, 9.431, 22.393], [1.587, 5.957, 20.28], [0.549, 2.614, 18.653], [2.818, 4.276, 20.572], [5.643, 7.69, 20.782], [6.804, 2.438, 22.397], [9.412, 4.281, 16.859], [9.631, 4.083, 18.847], [1.552, 5.925, 22.399], [2.802, 2.425, 23.984], [6.756, 7.682, 24.352], [7.095, 9.368, 20.173], [0.402, 7.694, 20.779], [8.051, 9.428, 23.977], [4.272, 9.424, 22.591], [0.138, 0.679, 22.877], [8.052, 2.427, 23.981], [8.318, 7.266, 17.048], [8.052, 5.928, 23.984], [2.8, 5.923, 23.986], [0.137, 7.678, 22.878], [3.945, 7.675, 24.409], [4.75, 0.673, 18.527], [3.95, 4.174, 24.411], [8.114, 7.445, 19.971], [5.386, 7.676, 22.881], [2.895, 7.625, 20.446], [4.274, 5.926, 22.598], [9.694, 0.616, 18.935], [1.503, 7.675, 24.354], [0.14, 4.179, 22.881], [0.656, 0.703, 20.636], [1.704, 9.269, 20.352], [9.196, 0.676, 24.402], [9.523, 9.429, 22.585], [5.48, 5.907, 18.795], [3.944, 0.67, 24.404], [1.554, 2.435, 22.397], [2.934, 5.873, 18.711], [0.309, 4.144, 20.743], [3.184, 9.774, 19.022], [4.272, 7.672, 18.933], [5.391, 4.178, 22.885], [5.696, 9.188, 18.726], [1.712, 2.56, 20.325], [0.57, 7.512, 16.872], [4.276, 2.428, 22.597], [1.55, 9.426, 22.395], [9.199, 4.176, 24.404], [5.385, 0.676, 22.879], [8.229, 0.677, 20.51], [9.62, 7.737, 18.391], [1.507, 4.178, 24.359], [1.462, 7.541, 12.748], [9.524, 5.928, 22.595], [10.546, 5.896, 18.893], [10.46, 9.461, 10.785], [2.308, 5.989, 16.441], [3.923, 3.843, 13.54], [1.833, 9.647, 16.802], [8.433, 2.284, 18.58], [6.942, 9.067, 16.701], [3.429, 3.799, 17.19], [7.124, 2.381, 16.36], [9.235, 6.474, 15.138], [6.347, 0.984, 10.148], [3.145, 7.527, 11.102], [3.416, 2.095, 19.471], [4.288, 8.182, 14.695], [0.465, 9.363, 18.804], [10.34, 1.998, 12.49], [2.192, 9.137, 14.645], [8.453, 9.553, 18.601], [10.062, 8.45, 14.311], [0.334, 2.596, 16.025], [3.475, 1.149, 16.88], [5.096, 2.835, 15.391], [3.241, 6.106, 14.229], [8.635, 10.082, 13.725]]}, "run_times": ["melt and quench of 2 cells with the learned potential PET-MAD, 64 runs (168 atoms): 3,001 to 10,819 s each on 4 vCPUs (AMD EPYC, Intel Xeon).", "r²SCAN relaxation, 126 runs (168 atoms): 140 to 1,086 s each on 16 vCPUs (AMD EPYC, Intel Xeon).", "HSE06 single point, 4 runs (168 atoms): 629 to 934 s each on 16 vCPUs (AMD EPYC, Intel Xeon)."]}